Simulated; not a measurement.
{"step": "SiClN(CH3)2* → SiN(CH3)2* + Cl*", "face": "C54-TiSi₂(111)", "about": "Part of a network of reactions for the thermal atomic layer deposition of TiSi2 on itself. The slab was cut from the crystal at rev-vdW-DF2's lattice (a = 4.805, b = 8.267, c = 8.541 Å), and is 6.9 Å thick, with its lowest 42% of atoms held and Si outermost. In rev-vdW-DF2 it had the lowest surface energy of 26 endings of 9 low-index faces that aren't polar, each in its smallest cell, at chemical potentials midway between those of the film's equilibria with its two neighbouring solids. In rev-vdW-DF2's tests of this slab with Cl, CO and an adatom, a finer k-mesh than the energies' moved an energy of adsorption by up to 0.01 eV (1.1%), a wider cell (where the site was the same) by 0.006 eV (0.5%), and more held layers by 0.04 eV (3.5%), where the percentages are of those energies' mean size. The film is taken to be this form of the crystal, though it may grow in another, or be amorphous.", "method": "Plane-wave PAW DFT in our DFT code. rev-vdW-DF2 made the structures and vibrations, from starts that learned potentials proposed, and r²SCAN+rVV10, optB88-vdW and RPBE are single points on those structures. optB88-vdW is close kin to rev-vdW-DF2, so their agreement shows little, and RPBE has no dispersion, so it binds large fragments too weakly. A star marks what is adsorbed. Each fragment is alone in its cell on a clean face, where a film that grows is crowded and rough. Energies are electronic, with no zero-point energy unless they say so. The slab is Ti24Si48, with its lowest 30 atoms held, in a cell of 1.36 nm² by 25 Å, with a dipole correction. Its k-mesh is 2×2 shifted for structures and 3×3 for energies, which are extrapolated from a Gaussian smearing of 0.2 eV. Each energy had a search for lower electronic states. rev-vdW-DF2's also tested for a magnet, and the other methods have spin only where it found one. Wavenumbers are with the slab held still, so by the reduced mass the stretch of a bond to one of its atoms is too low, by up to about half where that atom is much the lighter. Reactants and products are each at their lowest found, and apart, from runs that aren't among those timed here. Atoms count as bonded within 1.22 times the sum of their covalent radii plus 0.1 Å, and hollows of different stacking aren't told apart.", "search": "The learned potential PET-MAD began 18 scans and 40 guesses with the bonds half made, and refined the lowest, which it also tried at 24 other places. Another learned potential climbed from 32 copies of the lowest tops. DFT tried 4 of the lowest paths, and a lower one may exist. Moves between sites and conformers are taken to be faster than the step. One calculator jumped between all these structures, which is the likely cause of any warning on its trajectory's energy.", "known_errors": ["Against 15 barriers of small molecules on Ru, Rh, Ir and NiAl, derived from measurements (three are those of functionals that match molecular beams, one of them RPBE), the mean absolute error was 0.41 eV (46% of the mean size) in rev-vdW-DF2, 0.50 (55%) in r²SCAN+rVV10, 0.35 (39%) in optB88-vdW and 0.16 (18%) in RPBE. On average rev-vdW-DF2 put the 7 from the gas 0.56 eV (77%) too low, the 5 splittings on the surface 0.29 eV (31%) too low and the 3 recombinations 0.28 eV (22%) too high. In rev-vdW-DF2, 29 differences between them of over 0.2 eV (0.87 on average) were 58% off, and 86% had the right sign. So rev-vdW-DF2 missed our pass mark (0.2 eV and 25%, with differences under 50% off and 85% right in sign). RPBE met it. Trends between faces are barely tested. No measured case had a halogen, a precursor or a large ligand, or was on Mo or a silicide.", "A random 162 steps were searched again on PET-MAD alone, about three times as hard and from another seed. In rev-vdW-DF2 its top was over 0.1 eV lower (about 14% of a typical barrier) in 24, and that much higher in 11. Only 10 of the lower ones were converged saddles that lead to the products, and those were at most 0.5 eV lower.", "As a test of the program alone, VASP made r²SCAN+rVV10 single points on the same structures for 1099 steps of smaller fragments without spin. Its barriers differed from our DFT code's by a mean 0.004 eV (0.6% of their mean size), and by at most 0.03."], "outcome": "The top is a saddle that was converged on DFT's forces, with a negative curvature along its mode. DFT relaxations from its two sides gave the structures before and after it. Those could stop at 0.05 eV/Å, so either may be a shelf and no true minimum.", "top_above_the_reactants_eV": {"rev-vdW-DF2": 0.59, "r²SCAN+rVV10": 0.66, "optB88-vdW": 0.57, "RPBE": 0.43, "range": "0.23 eV, 41% of their mean size (0.09 eV without RPBE)"}, "reaction_energy_eV": {"rev-vdW-DF2": 0.33, "r²SCAN+rVV10": 0.4, "optB88-vdW": 0.41, "RPBE": 0.32, "range": "0.09 eV, 25% of their mean size (0.08 eV without RPBE)", "signs": "agree"}, "rates": {"about": "By transition-state theory, at kT/h over the highest in free energy of the top and the two sides, with no tunnelling, diffusion or count of equivalent paths. Where two fragments meet, a constant is per site, and is to be multiplied by both coverages. The adsorbate's atoms vibrate harmonically on a rigid slab, with imaginary modes and those under 50 cm⁻¹ raised to that, which understates the entropy of what is loosely bound.", "°C": [200, 300, 400], "forward": {"rev-vdW-DF2_zero_point_change_to_the_top_eV": -0.03, "rev-vdW-DF2_prefactor_over_the_top_at_300_°C_per_s": "4.6e+13", "log10_rate_constant_per_s": {"rev-vdW-DF2": [7.7, 8.8, 9.5], "r²SCAN+rVV10": [6.9, 8.2, 9.0], "optB88-vdW": [7.9, 9.0, 9.7], "RPBE": [9.4, 10.2, 10.8], "range": [2.5, 2.0, 1.8], "range_without_RPBE": [1.0, 0.8, 0.7]}}, "backward": {"rev-vdW-DF2_zero_point_change_to_the_top_eV": 0.0, "rev-vdW-DF2_prefactor_over_the_top_at_300_°C_per_s": "5.7e+12", "log10_rate_constant_per_s": {"rev-vdW-DF2": [10.0, 10.5, 10.8], "r²SCAN+rVV10": [10.0, 10.5, 10.8], "optB88-vdW": [11.1, 11.4, 11.6], "RPBE": [11.7, 11.9, 12.0], "range": [1.7, 1.4, 1.2], "range_without_RPBE": [1.1, 0.9, 0.8]}}}, "in_rev-vdW-DF2": {"apart": {"SiClN(CH3)2*": "N to 1 Si; Si to 2 Si and 1 Ti", "SiN(CH3)2*": "Si to 3 Si and 2 Ti", "Cl*": "Cl to 1 Si and 1 Ti"}, "along_the_path": {"before": {"eV_against_the_top_on_the_structures_mesh": -0.34, "parting_Si10–Cl11_Å": 2.14, "bonded": "Si to 1 Si and 1 Ti"}, "top": {"eV_against_the_top_on_the_structures_mesh": 0.0, "parting_Si10–Cl11_Å": 2.82, "bonded": "Si to 2 Si and 1 Ti; Cl to 1 Si"}, "after": {"eV_against_the_top_on_the_structures_mesh": -0.04, "parting_Si10–Cl11_Å": 3.72, "bonded": "Si to 2 Si and 1 Ti; Cl to 1 Si"}}, "at_the_top": {"bonds_to_the_slab_Å": {"Si10–Ti(s)": [2.4], "Si10–Si(s)": [2.54, 2.57], "Cl11–Si(s)": [2.27]}, "own_bonds_Å": {"C1–N5": 1.46, "N5–C6": 1.46, "N5–Si10": 1.7}, "bader_charge_e": -0.48, "bader_charges_e": {"C1": 0.34, "N5": -1.47, "C6": 0.34, "Si10": 0.91, "Cl11": -0.71}, "work_function_eV": {"clean": 4.68, "with_it": 4.22}, "d_band_centre_of_the_bonded_atoms_when_clean_eV": 1.13, "largest_move_of_a_slab_atom_Å": 0.26, "wavenumbers_cm-1": "75i 45 55 61 77 101 142 166 188 193 232 291 309 387 690 982 1047 1071 1121 1146 1275 1397 1415 1423 1427 1439 1463 2903 2906 2952 2959 3011 3016", "structure_Å": "C1 0.00 0.00 3.20; H2 0.81 0.49 2.64; H3 0.18 -1.09 3.19; H4 0.03 0.36 4.24; N5 -1.29 0.30 2.59; C6 -2.43 -0.25 3.32; H7 -2.41 0.10 4.37; H8 -2.39 -1.35 3.32; H9 -3.38 0.07 2.87; Si10 -1.43 1.25 1.19; Cl11 -0.16 3.50 2.34; Ti(s) -1.81 2.13 -1.01; Si(s) 0.14 0.57 -0.68; Si(s) -3.51 0.39 -0.03; Si(s) -0.50 4.12 0.17"}}, "run_times": ["a search for a fragment's poses with the learned potential PET-MAD (83 atoms): 645 s on 16 vCPUs (AMD EPYC).", "a search for a step's saddles with the learned potential PET-MAD (83 atoms): 740 s on 16 vCPUs (AMD EPYC).", "rev-vdW-DF2 search for a saddle and its ends in our DFT code, with the learned potential PET-MAD choosing the steps, 2 runs (83 atoms): 426 to 817 s each on 16 vCPUs (AMD EPYC).", "rev-vdW-DF2 relaxation of a slab in our DFT code (72 atoms): 25 s on 16 vCPUs (AMD EPYC).", "rev-vdW-DF2 single point on a slab in our DFT code, with a search for lower electronic states, 3 runs (72 to 83 atoms): 14 to 366 s each on 16 vCPUs (AMD EPYC).", "r²SCAN+rVV10 single point on a slab in our DFT code, with a search for lower electronic states, 2 runs (72 to 83 atoms): 85 to 178 s each on 16 vCPUs (AMD EPYC).", "optB88-vdW single point on a slab in our DFT code, with a search for lower electronic states, 2 runs (72 to 83 atoms): 27 to 127 s each on 16 vCPUs (AMD EPYC, Intel Xeon).", "RPBE single point on a slab in our DFT code, with a search for lower electronic states, 2 runs (72 to 83 atoms): 19 to 46 s each on 16 vCPUs (AMD EPYC).", "searches for saddles and their ends with a learned potential, and not DFT (83 atoms): 22 s on one shared H100.", "rev-vdW-DF2 force constants of an adsorbate by finite differences in our DFT code, 2 runs (83 atoms): 484 to 652 s each on 16 vCPUs (AMD EPYC)."]}